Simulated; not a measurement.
{"formula": "Au2Al2Sn", "space_group": "I4/mmm", "property": "band gap", "method": {"name": "HSE06, without phonons or spin–orbit coupling", "program": "dft", "known_error": "In our tests HSE06 closed several narrow gaps, of up to 0.3 eV, and an optical one of 0.75 eV. A zero can also be false where the real crystal has a lower symmetry."}, "values": {"band_gap_eV": 0.0, "band_gap_with_spin_orbit_eV": null}, "structure": {"cell": {"a": 4.03, "c": 11.979}, "sites": [["Au", "4e", 0, 0, 0.3824], ["Al", "4d", 0, 0.5, 0.25], ["Sn", "2a", 0, 0, 0]], "relaxed_in": "r²SCAN", "starting_structure": "a calculated one from the Alexandria database"}, "ground_state": {"method": "r²SCAN", "program": "dft", "energy_above_hull_meV_per_atom": 124, "band_gap_eV": 0.0, "band_gap_with_spin_orbit_eV": 0.0, "magnetic_order": "none"}, "notes_on_the_results": {"notes": ["HSE06 with spin–orbit coupling wasn't run, since so plain a metal would have no gap with it either."]}, "run_times": {"this_property": ["HSE06 single point with band energies (5 atoms, 147 k-points, bands at 10 k-points): 11 s on 16 vCPUs (Intel Xeon)."]}}